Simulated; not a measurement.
{"fragment": "Ru(CO)4", "formula": "RuC4O4", "covered_by": "C2H5*, 4 in the cell, or 3.7 a nm²", "face": "RuAl(100)", "about": "Part of a network of reactions for the thermal atomic layer deposition of RuAl on itself. The slab was cut from the crystal at rev-vdW-DF2's lattice (a = 2.993 Å), and is 8.8 Å thick, with its lowest 57% of atoms held and Al outermost. In rev-vdW-DF2 it had the lowest surface energy of 8 endings of 5 low-index faces that aren't polar, each in its smallest cell, at chemical potentials midway between those of the film's equilibria with its two neighbouring solids. In rev-vdW-DF2's tests of this slab with Cl, CO and an adatom, a finer k-mesh than the energies' moved an energy of adsorption by up to 0.02 eV (0.9%), a wider cell (where the site was the same) by 0.02 eV (0.9%), and more held layers by 0.02 eV (1.2%), where the percentages are of those energies' mean size.", "method": "Plane-wave PAW DFT in our DFT code. rev-vdW-DF2 made the structures and vibrations, from starts that learned potentials proposed, and r²SCAN+rVV10, optB88-vdW and RPBE are single points on those structures. optB88-vdW is close kin to rev-vdW-DF2, so their agreement shows little. RPBE has no dispersion, so it binds large fragments too weakly, to the slab and to each other. A star marks what is adsorbed. Energies are electronic, with no zero-point energy unless they say so. PET-MAD ran with D3 dispersion. The slab is Al48Ru36, with its lowest 48 atoms held, in a cell of 1.07 nm² by 27.5 Å, with a dipole correction. Its k-mesh is 2×2 shifted for structures and 3×3 for energies, which are extrapolated from a Gaussian smearing of 0.2 eV. Each energy had a search for lower electronic states. rev-vdW-DF2's also tested for a magnet, and the other methods have spin only where it found one. In a bond or a structure the slab's atoms are marked (s) and the layer's (l), and z is from the slab's highest atom under the layer alone. Atoms count as bonded within 1.22 times the sum of their covalent radii plus 0.1 Å, and hollows of different stacking aren't told apart. Wavenumbers are with the slab held still, so by the reduced mass the stretch of a bond to one of its atoms is too low, by up to about half where that atom is much the lighter. The layer is held still too, so the stretch of a heavy atom's bond to one of its light atoms can be several times too low. The layer's copies are spectators, and whatever the equation names is added to them. Every structure has that same count, which stay whole on the slab but are arranged anew, and its energy is taken against the layer alone, as its own search arranged it, which needn't be the lowest way. What is added can squeeze the spectators into the rest of a small cell, which can cost more than on a wide face at this coverage. Only a metal atom that is added, bare or in a complex, may bond to spectators, and not if one of its ligands is their like. Any other bond to one counts as another species, and so as another step. Whether such a layer would form, or last at a process's temperature, isn't tested here.", "the_layer_alone_in_rev-vdW-DF2": {"copies_by_their_bonds": {"C to 1 Al": 4}}, "known_errors": ["Against 9 binding energies of H, O and small molecules on Ru, Rh and Ir, derived from measurements, the mean absolute error was 0.33 eV (29% of the mean size) in rev-vdW-DF2, 0.49 (43%) in r²SCAN+rVV10, 0.33 (29%) in optB88-vdW and 0.29 (25%) in RPBE. In rev-vdW-DF2, all of them were too strong. RPBE's error is mostly that of NH₃ and two alkanes, which it binds too weakly or not at all. In rev-vdW-DF2, 7 differences between them of over 0.2 eV (0.61 on average) were 25% off, and 100% had the right sign. So rev-vdW-DF2 missed our pass mark (0.2 eV and 25%, with differences under 50% off and 85% right in sign). Trends between faces are barely tested. No measured case had a halogen, a precursor or a large ligand, or was on Mo or a compound.", "In all 26 whole reactions that were checked against tabulated enthalpies (of metal halides, carbonyls and RuO₄), all four methods put the way from the gaseous precursor to the film too far uphill, by a mean 1.6 to 1.9 eV a molecule (47% to 57% of the mean size). Their spread doesn't show this error, and how it's shared among the steps is unknown.", "That check is of clean faces. Among spectators only two values were checked, water's binding among O on Ru and CO's barrier to burning among O on Rh (with 0.44 of a layer, against the measured 0.5), and the mean absolute error was 0.18 eV (20% of the mean size) in rev-vdW-DF2, 0.33 (37%) in r²SCAN+rVV10, 0.18 (21%) in optB88-vdW and 0.27 (30%) in RPBE. These are too few for a pass.", "A lower arrangement may exist. A fragment that is no step's reactant has seldom had such a start.", "Of 161 random states and tops on covered faces, a search twice as long from another seed found one lower by over 0.1 eV for 29 (18%), by 1.12 eV at most, and only a higher one for 25. It found one for 1 of the 2 that had none.", "In 14 random cases with no spin in the narrower cells, VASP's r²SCAN+rVV10 gave the saddles' heights over their two ends within 0.008 eV of this program's on average (1.0% of their mean size), and 0.04 eV at worst."], "search": "The learned potential PET-MAD relaxed 56 starts, and then 48 changes to the lowest. The starts brought the free molecule down onto the layer or into a hole in it, or took its poses from the clean face, so a lower form may lie behind a barrier. Some were set aside, as it broke up (7 starts). Another learned potential relaxed the lowest again. DFT relaxed 5 of the proposed structures.", "reaction": "Ru(CO)4(g) → Ru(CO)4*", "its_energy_eV": {"covered": {"rev-vdW-DF2": -2.33, "r²SCAN+rVV10": -2.71, "optB88-vdW": -2.31, "RPBE": -0.11, "range": "2.60 eV, 139% of their mean size (0.40 eV without RPBE)", "signs": "agree"}, "clean": {"rev-vdW-DF2": -3.08, "r²SCAN+rVV10": -3.14, "optB88-vdW": -3.11, "RPBE": -1.97}}, "rise_from_the_clean_face_eV": {"rev-vdW-DF2": 0.74, "r²SCAN+rVV10": 0.44, "optB88-vdW": 0.79, "RPBE": 1.86, "range": "1.42 eV, 148% of their mean size (0.35 eV without RPBE)", "signs": "agree"}, "entrance": "PET-MAD pressed the molecule through the layer onto the slab and lifted it off in several ways, and DFT relaxed only the highest point of the lowest one or two, with the height of its centre held and springs that keep its bonds from stretching far, which can raise it. A point whose layer then moved by over 0.8 Å is passed over, so the easiest way in may be lower. It lay 4.7 Å from the slab, and at -0.25 eV against the free molecule in rev-vdW-DF2. So no clear barrier over the gas was seen, but the potential may hide one further in. The layer moved by up to 0.5 Å in that relaxation, so a point further in may lie higher.", "in_rev-vdW-DF2": {"bonded": "Ru to 3 Al; C to 3 Al and 1 Ru; O to 1 Al", "bonded_on_the_clean_face": "Ru to 4 Al; C to 1 Al (×2)", "bonds_to_the_slab_Å": {"Ru1–Al(s)": [2.59, 2.6, 3.15], "C4–Ru(s)": [2.03], "C4–Al(s)": [2.15, 2.35, 2.5], "O5–Al(s)": [1.88]}, "own_bonds_Å": {"Ru1–C2": 1.91, "C2–O3": 1.15, "Ru1–C4": 2.24, "C4–O5": 1.32, "Ru1–C6": 1.92, "C6–O7": 1.16, "Ru1–C8": 1.93, "C8–O9": 1.16}, "bader_charge_e": -2.2, "bader_charges_e": {"Ru1": 0.0, "C2": 0.96, "O3": -1.1, "C4": -0.14, "O5": -1.27, "C6": 0.81, "O7": -1.11, "C8": 0.77, "O9": -1.12}, "work_function_eV": {"the_layer_alone": 4.12, "with_it": 4.71}, "to_the_nearest_spectators_Å": ["O9–H(l) 2.26", "O5–H(l) 2.46", "O3–H(l) 2.49"], "structure_Å": "Ru1 0.00 0.00 1.54; C2 -0.08 -1.35 2.90; O3 -0.04 -2.09 3.77; C4 1.55 -1.33 0.62; O5 2.01 -2.33 1.36; C6 1.29 1.12 2.41; O7 1.99 1.70 3.12; C8 -1.58 0.77 2.34; O9 -2.44 1.08 3.06; Al(s) -2.56 -0.03 -0.30; Al(s) -0.34 -1.80 -0.29; Al(s) 1.60 1.01 -0.23; Ru(s) 1.95 -1.23 -1.36; Al(s) 2.40 -3.39 -0.15; H(l) -3.99 2.70 3.30; H(l) 3.48 -0.73 2.51; H(l) -1.29 -3.83 2.50"}, "doubts": ["Some of these results are doubtful; see the notes after them."], "notes_on_the_results": {"doubts": ["On PET-MAD 7 of 56 starts of Ru(CO)4* broke up, so it may split where it reaches the slab, as most of those starts put it in a ready hole in the layer. Its state is only the lowest that stayed whole.", "On PET-MAD 12 of 112 starts of Ru(CO)4* on the clean face broke up, so it may split as it lands. Its state is only the lowest that stayed whole."]}, "run_times": ["a search for a fragment's layers with the learned potential PET-MAD (168 atoms): 5,379 s on 16 vCPUs (AMD EPYC).", "anneals by molecular dynamics, and relaxations with a learned potential, and not DFT (112 atoms): 123 s on one shared H100.", "relaxations with a learned potential, and not DFT, 2 runs (112 to 121 atoms): 1 to 2 s each on one shared H100.", "rev-vdW-DF2 relaxation of a slab in our DFT code, 10 runs (112 to 121 atoms): 76 to 573 s each on 16 vCPUs (AMD EPYC, Intel Xeon).", "rev-vdW-DF2 single point on a slab in our DFT code, with a search for lower electronic states, 7 runs (112 to 121 atoms): 33 to 983 s each on 16 vCPUs (AMD EPYC, Intel Xeon).", "a search for a fragment's poses with the learned potential PET-MAD (93 atoms): 1,359 s on 16 vCPUs (AMD EPYC).", "a search for a fragment's poses among spectators with the learned potential PET-MAD (121 atoms): 1,587 s on 16 vCPUs (AMD EPYC).", "r²SCAN+rVV10 single point on a slab in our DFT code, with a search for lower electronic states, 4 runs (112 to 121 atoms): 144 to 313 s each on 16 vCPUs (AMD EPYC, Intel Xeon).", "optB88-vdW single point on a slab in our DFT code, with a search for lower electronic states, 4 runs (112 to 121 atoms): 60 to 95 s each on 16 vCPUs (AMD EPYC).", "RPBE single point on a slab in our DFT code, with a search for lower electronic states, 4 runs (112 to 121 atoms): 40 to 103 s each on 16 vCPUs (AMD EPYC).", "rev-vdW-DF2 force constants of an adsorbate by finite differences in our DFT code, 2 runs (121 atoms): 1,167 to 1,278 s each on 16 vCPUs (Intel Xeon).", "rev-vdW-DF2 relaxation with a molecule's height held in our DFT code, with the learned potential PET-MAD choosing the steps, 2 runs (121 atoms): 796 to 990 s each on 16 vCPUs (Intel Xeon)."]}